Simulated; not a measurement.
{"formula": "Li4BiInO6", "space_group": "C2", "property": "electric field gradients and quadrupole couplings", "method": {"name": "r²SCAN", "program": "dft", "known_error": "In our tests on 74 crystals, 83 quadrupole couplings of various elements lay typically 10% from the measured ones, and within 25% four times in five, though small ones can be far off."}, "notes": ["The gradients are for atoms at rest. Vzz is the tensor's principal value of largest size. A coupling is the size of eQVzz/h, for the isotope's tabulated quadrupole moment Q (Stone, IAEA, INDC(NDS)-0833, 2021, and for Bi arXiv:2503.19488). A site's number counts its element's sites in the structure's order. The gradients are calculated with harder PAW data than usual, which can change the gradients at elements other than Bi by about a tenth.", "Spin–orbit coupling is left out, which can move the gradients at and beside Bi and In. In our tests it moved some heavy elements' by next to nothing, and Bi's in Bi₂Se₃ by over half.", "The remaining notes are on the crystal's structure and ground state.", "The gap of an oxide of Zn, Cd, In or tetravalent Sn in r²SCAN is often half the real one."], "caution": "Some of these results are doubtful; see the notes after them.", "values": {"sites": {"Li1": {"Vzz_1e21_V_per_m2": 0.097, "asymmetry": 0.5, "isotope": "7Li", "quadrupole_coupling_size_MHz": 0.094, "highest_NQR_line_MHz": 0.049}, "Li2": {"Vzz_1e21_V_per_m2": 0.068, "asymmetry": 0.16, "isotope": "7Li", "quadrupole_coupling_size_MHz": 0.066, "highest_NQR_line_MHz": 0.033}, "Li3": {"Vzz_1e21_V_per_m2": -0.087, "asymmetry": 0.51, "isotope": "7Li", "quadrupole_coupling_size_MHz": 0.084, "highest_NQR_line_MHz": 0.044}, "Li4": {"Vzz_1e21_V_per_m2": 0.029, "asymmetry": 0.97, "isotope": "7Li", "quadrupole_coupling_size_MHz": 0.028, "highest_NQR_line_MHz": 0.016}, "Bi": {"Vzz_1e21_V_per_m2": 5.04, "asymmetry": 0.96, "Vzz_axis": "at 50° to its shortest bond (to O)", "isotope": "209Bi", "quadrupole_coupling_size_MHz": 51.4, "highest_NQR_line_MHz": 7.89}, "In": {"Vzz_1e21_V_per_m2": 3.17, "asymmetry": 0.02, "isotope": "115In", "quadrupole_coupling_size_MHz": 59.3, "highest_NQR_line_MHz": 9.88}, "O1": {"Vzz_1e21_V_per_m2": 7.22, "asymmetry": 0.81, "isotope": "17O", "quadrupole_coupling_size_MHz": 4.47, "highest_NQR_line_MHz": 1.22}, "O2": {"Vzz_1e21_V_per_m2": 7.9, "asymmetry": 0.73, "isotope": "17O", "quadrupole_coupling_size_MHz": 4.89, "highest_NQR_line_MHz": 1.35}, "O3": {"Vzz_1e21_V_per_m2": 7.57, "asymmetry": 0.75, "isotope": "17O", "quadrupole_coupling_size_MHz": 4.69, "highest_NQR_line_MHz": 1.29}}}, "structure": {"cell": {"a": 5.415, "b": 9.357, "c": 5.283, "beta": 110.03}, "sites": [["Li", "2a", 0, 0, 0], ["Li", "2a", 0, 0.3113, 0], ["Li", "2a", 0, 0.6508, 0], ["Li", "2b", 0, 0.1549, 0.5], ["Bi", "2b", 0, 0.488, 0.5], ["In", "2b", 0, 0.8224, 0.5], ["O", "4c", 0.2351, 0.6509, 0.7451], ["O", "4c", 0.241, 0.4868, 0.262], ["O", "4c", 0.2457, 0.33, 0.742]], "relaxed_in": "r²SCAN", "starting_structure": "a calculated one from the Open Quantum Materials Database"}, "ground_state": {"method": "r²SCAN", "program": "dft", "energy_above_hull_meV_per_atom": 0, "magnetic_order": "none"}, "notes_on_the_results": {"notes": ["By Löwdin's projections, Bi's p orbital along the axis of Vzz holds 0.60 electrons, and the two across it 0.59 each on average. These counts move charge from anions to cations, so they compare only between sites with like neighbours, and to about 0.03 electron. In our tests an imbalance of under 0.2 electron followed the gradient poorly.", "Where the asymmetry is near 1, Vzz's sign and axis say little."]}, "run_times": {"this_property": ["r²SCAN single point with electric field gradients (12 atoms, 288 k-points, 800 eV cutoff): 62 s on 4 vCPUs (Intel Xeon).", "r²SCAN single point (12 atoms, 288 k-points): 48 s on 4 vCPUs (Intel Xeon).", "Together these used 7.3 vCPU-minutes."]}}